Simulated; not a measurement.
{"formula": "Eu2OCl3", "space_group": "C2/m", "property": "magnetic ground state among collinear orders", "method": {"name": "r²SCAN", "program": "dft", "known_error": "On compounds whose moments are Eu's in our tests, it told rightly whether a magnet has a net moment or is an antiferromagnet in 40 of 65, gave a net moment to 25 of the 51 antiferromagnets, and gave moments to all 6 that have no magnetic order. Its competing phases and elements may have used any of our builds. Put on one zero, their energies agreed within 0.13 meV per atom in nine of ten, but about one magnetic run in fifty ended in another state."}, "notes": ["The moments are spins alone, and a site's is that within a sphere whose radius is about 0.4 of its atom's shortest bond.", "A label such as Eu1 counts that element's sites, in the structure's order.", "The polarisation is averaged over about 0.1 eV.", "r²SCAN can make the volume of a compound of divalent Eu 5% too small. It also binds trivalent Eu too weakly, by about 0.6 eV for each Eu atom beyond its usual error, in our test against measurement.", "r²SCAN can choose the wrong magnetic order in a metal."], "caution": "Some of these results are doubtful; see the notes after them.", "structure": {"cell": {"a": 15.719, "b": 4.049, "c": 10.457, "beta": 117.37}, "sites": [["Eu", "4i", 0.0936, 0, 0.446], ["Eu", "4i", 0.3633, 0, 0.2008], ["O", "4i", 0.0719, 0, 0.6511], ["Cl", "4i", 0.161, 0, 0.0083], ["Cl", "4i", 0.2739, 0, 0.3849], ["Cl", "4i", 0.4466, 0, 0.7592]], "relaxed_in": "r²SCAN", "starting_structure": "a guess, made by putting other elements into another crystal's structure, and relaxing or resizing it with learned potentials"}, "values": {"magnetic_order": "ferromagnetic", "kind_of_order_is_decided_in_this_method": false, "net_moment_μB_per_formula_unit": 13.0, "magnetisation_T": 1.03, "site_moments_μB": {"Eu1": 6.3, "Eu2": 6.39, "O": -0.09}, "spin_polarisation_at_fermi_level_percent": 100, "whole_band_gap_of_the_insulating_spin_eV": 4.77, "list_of_orders": [{"order": "parallel spins", "energy_meV_per_magnetic_atom": 0}, {"order": "spins opposed in none of the Eu1–Eu1 pairs at 3.60 Å, none of the Eu1–Eu2 pairs at 3.90 Å, all of the Eu2–Eu2 pairs at 4.55 Å, none of the Eu1–Eu1 pairs at 4.94 Å and none of the Eu1–Eu2 pairs at 5.88 Å", "energy_meV_per_magnetic_atom": 0.3}, {"order": "spins opposed in none of the Eu1–Eu1 pairs at 3.60 Å, none of the Eu1–Eu2 pairs at 3.90 Å, none of the Eu2–Eu2 pairs at 4.55 Å, all of the Eu1–Eu1 pairs at 4.94 Å and all of the Eu1–Eu2 pairs at 5.88 Å", "energy_meV_per_magnetic_atom": 0.6}]}, "ground_state": {"method": "r²SCAN", "program": "dft", "energy_above_hull_meV_per_atom": 12}, "notes_on_the_results": {"notes": ["By their coarse meshes of k-points, the list's energies can be several meV off.", "Its Eu has a moment of about 6 μB, which marks it as trivalent, or nearly so. The real trivalent ion has no moment in its ground state, since its orbital moment, which is left out here, cancels its spin. r²SCAN also puts its one empty majority-spin 4f level at or just above the Fermi level, which closes any real gap or makes it far too narrow.", "The magnetic order is undecided, since the lowest states are too close to rank with confidence. One of them has opposed spins and no net moment, and the values are for another. The pairs that Cl bridges at over 140° are Eu–Cl–Eu at 5.88 Å (154°).", "This is the lowest state found from 26 collinear starts. The list's distances and energies, per Eu, are from rougher runs with fewer k-points, on the structure relaxed from parallel spins. With the full k-points, and relaxed only where that promised a gain, the best other state lies 0.3 meV per Eu higher. The list leaves out further states, from +0.7 up.", "It is a half-metal, with its gap in the minority spin. r²SCAN puts europium's filled 4f states too high, which often closes a gap, and then makes its magnetic order and spin polarisation unreliable. In that functional the crystal's electrons nearly fill whole bands, so the real one may well be a semiconductor."]}}